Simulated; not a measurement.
{"formula": "CrMnFe2", "space_group": "Immm", "property": "Bader charges", "method": {"name": "r²SCAN, with Bader's analysis of the density", "program": "our DFT code", "known_error": "In our tests on over 100 crystals, our DFT code's and VASP's mean charges of an element differed by 0.01 e in the median, and by about 0.3 e at most, in perchlorates, where our DFT code's match a calculation with all the electrons."}, "notes": ["A Bader charge is not an oxidation state: in a salt it's usually smaller, and in an alloy it also counts how the atoms share the space.", "Our own script averages the atoms' charges, and gives any maximum of the density on a bond between two like atoms of a non-metal or metalloid to those atoms.", "Electrons between the atoms, as in an electride, count as an atom's unless the density has a maximum there.", "The remaining notes are on the crystal's structure and ground state.", "r²SCAN puts the magnetic metals Cr, Fe and Co too low in energy beside many of their compounds, so one that has been made can seem unstable, most of all where that element is among its competing phases.", "r²SCAN can give a metal moments that are too large, or that the real one lacks, and can choose the wrong order."], "structure": {"cell": {"a": 2.968, "b": 3.965, "c": 8.439}, "sites": [["Cr", "2a", 0, 0, 0], ["Mn", "2c", 0.5, 0.5, 0], ["Fe", "4j", 0.5, 0, 0.2469]], "relaxed_in": "r²SCAN", "starting_structure": "a calculated one from the Alexandria database"}, "values": {"mean_charges_e": {"Cr": 0.28, "Mn": 0.04, "Fe": -0.16}, "mean_basin_volumes_Å3": {"Cr": 11.9, "Mn": 12.3, "Fe": 12.7}}, "ground_state": {"method": "r²SCAN", "program": "our DFT code", "energy_above_hull_meV_per_atom": 52, "magnetic_order": "ferrimagnetic"}, "run_times": {"this_property": ["Our DFT code, r²SCAN single point with Bader charges (4 atoms, 4,320 k-points, spin-polarised): 39 s on 16 vCPUs (AMD EPYC)."]}}